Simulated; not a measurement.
{"formula": "Ba5Ga2Al3Ge", "space_group": "P-6m2", "property": "Bader charges", "method": {"name": "r²SCAN, with Bader's analysis of the density", "program": "our DFT code", "known_error": "In our tests on over 100 crystals, our DFT code's and VASP's mean charges of an element differed by 0.01 e in the median, and by about 0.3 e at most, in perchlorates, where our DFT code's match a calculation with all the electrons."}, "notes": ["Sites are numbered by element in the order of the structure's list, and are given only where an element's atoms differ by 0.05 e or more.", "A Bader charge is not an oxidation state: in a salt it's usually smaller, and in an alloy it also counts how the atoms share the space.", "Our own script averages the atoms' charges, and gives any maximum of the density on a bond between two like atoms of a non-metal or metalloid to those atoms.", "Electrons between the atoms, as in an electride, count as an atom's unless the density has a maximum there."], "values": {"mean_charges_e": {"Ba": 1.08, "Ga": -1.6, "Al": -0.03, "Ge": -2.11}, "charges_of_unlike_sites_e": {"Ba1": 1.11, "Ba2": 1.04, "Ba3": 1.11}, "mean_basin_volumes_Å3": {"Ba": 30.1, "Ga": 33.8, "Al": 21.7, "Ge": 52.0}}, "structure": {"cell": {"a": 5.911, "c": 11.076}, "sites": [["Ba", "1a", 0, 0, 0], ["Ba", "2h", "1/3", "2/3", 0.3196], ["Ba", "2i", "2/3", "1/3", 0.1985], ["Ga", "2g", 0, 0, 0.3205], ["Al", "3k", 0.8262, 0.1738, 0.5], ["Ge", "1c", "1/3", "2/3", 0]], "relaxed_in": "r²SCAN", "starting_structure": "a calculated one from the Open Quantum Materials Database"}, "ground_state": {"method": "r²SCAN", "program": "our DFT code", "energy_above_hull_meV_per_atom": 0, "magnetic_order": "none"}, "run_times": {"this_property": ["Our DFT code, r²SCAN single point with Bader charges (11 atoms, 405 k-points): 41 s on 4 vCPUs (AMD EPYC)."]}}